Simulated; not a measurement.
{"formula": "NdPdScTe3", "space_group": "P2_1/m", "property": "electric field gradients and quadrupole couplings", "method": {"name": "r²SCAN+rVV10", "program": "our DFT code", "known_error": "In our tests on 74 crystals, 83 quadrupole couplings of various elements lay typically 10% from the measured ones, and within 25% four times in five, though small ones can be far off."}, "notes": ["The gradients are for atoms at rest. Vzz is the tensor's principal value of largest size. A coupling is the size of eQVzz/h, for the isotope's tabulated quadrupole moment Q (Stone, IAEA, INDC(NDS)-0833, 2021). A site's number counts its element's sites in the structure's order.", "Spin–orbit coupling is left out, which can move the gradients at and beside Te. In our tests it moved some heavy elements' by next to nothing, and Bi's in Bi₂Se₃ by over half.", "The gradient at Pd is what is left of large parts that cancel. In our repeats of gradients over 0.3 × 10²¹ V/m² that passed our other checks, our DFT code's and VASP's sizes differed by over a quarter at 3 of 36 sites of Pd and 12 of 55 of Pt.", "In our tests on five metals of lanthanides with 4f in the core, each relaxed in both codes, our DFT code's and VASP's gradients at atoms other than the lanthanide and Pt differed by up to a quarter, and small ones and their asymmetries by more.", "Any hyperfine field from the 4f moments of Nd is left out.", "The remaining notes are on the crystal's structure and ground state.", "Nd is calculated as trivalent, with its 4f electrons held in the core, so their moment and levels are left out. Its PAW file is pslibrary's, regenerated with an added f projector that was set by agreement with VASP.", "The ground state's values with spin–orbit coupling are our DFT code's without it, plus the changes that VASP finds in r²SCAN, since our DFT code can't add it with our PAW files that hold 4f electrons in the core."], "caution": "Some of these results are doubtful; see the notes after them.", "structure": {"cell": {"a": 7.861, "b": 4.15, "c": 10.002, "beta": 102.96}, "sites": [["Nd", "2e", 0.2108, 0.25, 0.2955], ["Pd", "2e", 0.0854, 0.25, 0.5925], ["Sc", "2e", 0.6855, 0.25, 0.179], ["Te", "2e", 0.0742, 0.25, 0.8587], ["Te", "2e", 0.5857, 0.25, 0.8642], ["Te", "2e", 0.7094, 0.25, 0.464]], "relaxed_in": "r²SCAN+rVV10", "starting_structure": "a calculated one from the Alexandria database"}, "values": {"sites": {"Nd": {"Vzz_1e21_V_per_m2": null}, "Pd": {"Vzz_1e21_V_per_m2": 2.03, "asymmetry": 0.34, "isotope": "105Pd", "quadrupole_coupling_size_MHz": 32.3, "highest_NQR_line_MHz": 9.5}, "Sc": {"Vzz_1e21_V_per_m2": 0.64, "asymmetry": 0.94, "Vzz_axis": "at 50° to its shortest bond (to Te)", "isotope": "45Sc", "quadrupole_coupling_size_MHz": 3.41, "highest_NQR_line_MHz": 0.663}, "Te1": {"Vzz_1e21_V_per_m2": 12.8, "asymmetry": 0.66}, "Te2": {"Vzz_1e21_V_per_m2": -5.16, "asymmetry": 0.18}, "Te3": {"Vzz_1e21_V_per_m2": 20.3, "asymmetry": 0.59}}}, "ground_state": {"method": "r²SCAN+rVV10", "program": "our DFT code", "energy_above_hull_meV_per_atom": 0, "magnetic_order_without_4f_moments": "none"}, "notes_on_the_results": {"notes": ["In 10²¹ V/m², Vzz comes out as +6.94 (asymmetry 0.56) at Nd. That isn't given as a value, since the 4f electrons are frozen as a round shell, which leaves out their own gradient.", "At Pd, Te1, Te2 and Te3, a coarser mesh of k-points may change the gradient by up to a quarter, or by 0.04 × 10²¹ V/m² where it is small.", "Where the asymmetry is near 1, Vzz's sign and axis say little.", "The remaining notes are on the crystal's structure and ground state.", "The ground state's bands, in r²SCAN+rVV10, touch or overlap only slightly, and that functional can close a real gap."]}, "run_times": {"this_property": ["Our DFT code, r²SCAN+rVV10 single point with electric field gradients, 2 runs (12 atoms): 33 s (280 k-points) and 87 s (600 k-points) on 16 vCPUs (Intel Xeon)."]}}